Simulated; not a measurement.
{"formula": "LiPdH2F8", "space_group": "P-1", "property": "magnetic ordering temperature, exchange couplings and magnons", "method": {"name": "r²SCAN+rVV10 fit to collinear orders' energies, with a classical Monte Carlo", "program": "The DFT code and UppASD 6.0.2", "known_error": "On insulators in our tests, it came within a quarter of the measured ordering temperature for 8 of 17, and was mostly too high."}, "notes": ["These values belong to the calculated collinear order, which may well not be the real one, and another order would have others.", "The couplings are from the energies of collinear orders, with the relaxed crystal held. 14 runs were made, in cells of up to 24 atoms. The k-meshes have 72 to 90 points.", "They are fitted to E = −Σ J e·e over pairs of unit vectors, so a positive J favours parallel spins. There are 7 couplings, out to 8.4 Å, which take in those of longer bonds. The fit has no separate term for 3 bonds within that reach, the shortest at 6.60 Å, so their couplings are either missing or taken in by others. They have as many terms as there are energies, so nothing tests the fit.", "The Curie–Weiss temperature is much rougher than an ordering temperature, and can have the wrong sign where couplings compete.", "A coupling's neighbours are the number of such pairs that an atom of its first site has, on average.", "With the same couplings, quantum spins S would have mean-field and Curie–Weiss temperatures (S + 1)/S times as large as these classical ones.", "The remaining notes are on the crystal's structure and ground state.", "Without a U, the gap in r²SCAN+rVV10 of a compound with moments on an open d shell can be several times too narrow.", "r²SCAN+rVV10 can choose the wrong magnetic order, or give one to a crystal that really has none."], "caution": "Some of these results are doubtful; see the notes after them.", "values": {"curie_temperature_K": 17, "mean_field_temperature_K": 42, "curie_weiss_temperature_K": 42, "model_keeps_the_order": true, "magnon_bandwidth_meV": 45, "spin_wave_stiffness_meV_Å2": 26, "exchange_stiffness_pJ_per_m": 0.08, "mean_spins_with_what_they_induce_μB": {"Pd": 1.0}, "chief_couplings": [{"pair": "Pd–Pd", "distance_Å": 4.47, "neighbours": 2, "J_meV": 1.0}, {"pair": "Pd–Pd", "distance_Å": 4.8, "neighbours": 2, "J_meV": 4.54}, {"pair": "Pd–Pd", "distance_Å": 6.02, "neighbours": 2, "J_meV": 0.02}, {"pair": "Pd–Pd", "distance_Å": 6.51, "neighbours": 2, "J_meV": -0.18}, {"pair": "Pd–Pd", "distance_Å": 7.11, "neighbours": 2, "J_meV": 0.01}, {"pair": "Pd–Pd", "distance_Å": 7.43, "neighbours": 2, "J_meV": 0.01}, {"pair": "Pd–Pd", "distance_Å": 8.38, "neighbours": 2, "J_meV": 0.01}]}, "structure": {"cell": {"a": 4.465, "b": 4.8, "c": 6.017, "alpha": 81.35, "beta": 89.01, "gamma": 89.14}, "sites": [["Li", "1a", 0, 0, 0], ["Pd", "1b", 0, 0, 0.5], ["H", "2i", 0.2534, 0.4961, 0.8522], ["F", "2i", 0.2344, 0.8225, 0.7463], ["F", "2i", 0.2329, 0.8602, 0.2786], ["F", "2i", 0.2346, 0.3192, 0.474], ["F", "2i", 0.2587, 0.3233, 0.9528]], "relaxed_in": "r²SCAN+rVV10", "starting_structure": "a calculated one from the Alexandria database"}, "ground_state": {"method": "r²SCAN+rVV10", "program": "dft", "energy_above_hull_meV_per_atom": 27, "magnetic_order": "ferromagnetic", "kind_of_order_is_decided_in_this_method": false}, "notes_on_the_results": {"notes": ["All of one atom's couplings add up to: Pd +10.8 meV.", "In the model this order is stable against every small turn, so no spiral, canting or other order lies lower.", "In one direction its order has next to no stiffness, since its layers or chains are hardly coupled or since couplings cancel, and a lone layer or chain of such spins never quite orders. So the Monte Carlo's figure is only an estimate: the temperature at which the order spreads across the finite sample that was simulated, or across one of its layers. Whether and where the real crystal orders would depend on its anisotropy and on quantum fluctuations, which are left out.", "The magnons are from linear spin-wave theory without anisotropy. Their stiffness is the geometric mean of three principal values that run from 2.7 to 200 meV Å².", "The remaining notes are on the crystal's structure and ground state.", "The magnetic order is undecided, since the lowest states are too close to rank with confidence."]}, "run_times": {"this_property": ["r²SCAN+rVV10 single point, 14 runs (24 atoms, spin-polarised): from 6 s (72 k-points) to 25 s (90 k-points) on 16 vCPUs, summing to 3.2 min.", "UppASD, classical Heisenberg Monte Carlo temperature scan with the model's ground state and spin waves (1 spin and 7 couplings per cell, supercells of some thousands of spins): 16 s on 16 vCPUs (Intel Xeon).", "Together these used 55 vCPU-minutes."]}}